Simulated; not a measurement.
{"formula": "Rb2ZnSnTe4", "space_group": "I-42m", "property": "Bader charges", "method": {"name": "r²SCAN+rVV10, with Bader's analysis of the density", "program": "our DFT code", "known_error": "In our tests on over 100 crystals, our DFT code's and VASP's mean charges of an element differed by 0.01 e in the median, and by about 0.3 e at most, in perchlorates, where our DFT code's match a calculation with all the electrons."}, "notes": ["A Bader charge is not an oxidation state: in a salt it's usually smaller, and in an alloy it also counts how the atoms share the space.", "Our own script averages the atoms' charges, and gives any maximum of the density on a bond between two like atoms of a non-metal or metalloid to those atoms.", "The values leave out spin–orbit coupling.", "The remaining notes are on the crystal's structure and ground state.", "Without spin–orbit coupling, a narrow gap in r²SCAN+rVV10 of a compound of Sb, Te, Hg or Tl can be too wide as well as too narrow.", "With spin–orbit coupling a gap in r²SCAN+rVV10 is usually too narrow, so it needn't be nearer the real one than the gap without."], "structure": {"cell": {"a": 8.793, "c": 7.169}, "sites": [["Rb", "4c", 0, 0.5, 0], ["Zn", "2a", 0, 0, 0], ["Sn", "2b", 0, 0, 0.5], ["Te", "8i", 0.1666, 0.1666, 0.2434]], "relaxed_in": "r²SCAN+rVV10", "starting_structure": "a calculated one, made by putting other elements into a structure from the Materials Project or the Crystallography Open Database and relaxing it with the learned potential PET-OMat"}, "values": {"mean_charges_e": {"Rb": 0.78, "Zn": 0.61, "Sn": 0.82, "Te": -0.74}, "mean_basin_volumes_Å3": {"Rb": 26.9, "Zn": 17.0, "Sn": 24.5, "Te": 45.4}}, "ground_state": {"method": "r²SCAN+rVV10", "program": "our DFT code", "energy_above_hull_meV_per_atom": 0, "magnetic_order": "none"}, "run_times": {"this_property": ["Our DFT code, r²SCAN+rVV10 single point with Bader charges (8 atoms, 192 k-points): 52 s on 4 vCPUs (Intel Xeon)."]}}